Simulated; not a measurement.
{"material": "amorphous Hf₅₄La₄₆ oxynitride with 33% N", "nominal_atomic_percent": {"Hf": 21.43, "La": 18.26, "N": 19.9, "O": 40.41}, "how_its_cells_were_made": "The learned potential PET-MAD-S 1.6 cooled 6 melts of about 100 atoms (starting temperature 4300 to 4500 K) at 94 to 99 K/ps, with its pressure corrected to DFT's, to 45% of their starting temperature, and then to 300 K in a few ps. VASP, in r²SCAN+rVV10 without spin, then relaxed each glass's atoms and volume at 0 K. Springs kept the hot anions from pairing. So fast a quench leaves more disorder than a real glass has, and the composition may really crystallise or unmix.", "cell": "Number 3 of 6. One cell's values scatter about the glass's.", "atoms_in_the_cell": {"Hf": 22, "La": 18, "N": 20, "O": 41}, "structure": {"method": "A learned potential's quench, last relaxed in r²SCAN+rVV10 by our DFT code.", "cubic_cell_side_angstrom": 11.507, "positions_angstrom": {"Hf": [[1.21, 7.49, 9.71], [3.11, 4.46, 9.99], [3.53, 5.1, 1.48], [8.4, 4.14, 0.37], [1.06, 5.96, 6.76], [9.56, 6.03, 3.31], [0.89, 5.13, 3.46], [7.79, 9.37, 10.84], [1.41, 7.55, 1.26], [9.37, 4.97, 6.3], [10.97, 0.8, 7.48], [6.92, 11.51, 2.44], [4.63, 10.37, 0.42], [4.15, 7.51, 10.85], [9.27, 10.56, 5.6], [3.77, 6.19, 4.56], [9.87, 6.85, 10.83], [4.18, 6.65, 7.64], [1.52, 10.84, 1.11], [5.78, 0.37, 5.88], [10.31, 8.5, 8.03], [7.16, 6.47, 9.08]], "La": [[0.97, 0.46, 4.51], [5.83, 10.1, 8.44], [7.16, 7.96, 5.65], [0.61, 8.19, 4.46], [9.31, 2.11, 3.71], [0.25, 2.81, 0.97], [9.89, 9.51, 2.19], [4.14, 9.54, 3.88], [7.84, 2.59, 7.94], [6.78, 7.28, 1.79], [3.32, 3.06, 6.4], [5.48, 2.01, 10.49], [4.26, 2.03, 2.82], [6.58, 4.14, 4.48], [11.09, 4.15, 9.21], [9.18, 0.98, 10.8], [2.27, 9.66, 7.23], [2.25, 1.11, 9.52]], "N": [[7.24, 10.48, 6.05], [10.28, 0.9, 5.61], [11.31, 6.72, 2.47], [4.05, 3.59, 0.22], [7.65, 2.79, 10.48], [10.04, 2.0, 8.8], [0.02, 7.94, 11.34], [2.26, 5.53, 8.32], [8.62, 8.08, 9.39], [11.03, 6.65, 8.98], [5.83, 8.86, 10.89], [10.2, 4.84, 11.34], [1.51, 0.75, 7.34], [8.49, 3.32, 5.67], [6.0, 7.64, 7.71], [3.03, 7.42, 6.03], [2.99, 9.06, 0.42], [8.26, 5.17, 8.01], [2.48, 6.6, 2.95], [2.44, 6.23, 11.31]], "O": [[10.12, 10.52, 7.61], [5.65, 0.67, 0.94], [4.88, 6.51, 0.94], [8.02, 5.08, 2.28], [1.45, 3.26, 10.34], [4.51, 4.54, 3.24], [7.63, 5.92, 11.04], [10.9, 6.02, 4.99], [0.64, 9.26, 8.93], [2.69, 1.97, 4.45], [8.75, 8.12, 0.64], [9.36, 8.47, 6.26], [0.47, 7.92, 6.79], [2.01, 4.91, 5.2], [3.78, 2.91, 8.84], [4.73, 5.17, 6.16], [5.36, 7.4, 4.01], [8.17, 5.92, 4.96], [11.27, 4.41, 6.94], [3.3, 8.13, 8.98], [7.0, 2.0, 3.02], [4.42, 10.54, 6.41], [7.63, 11.02, 9.73], [10.72, 4.02, 3.14], [8.57, 11.16, 3.58], [10.79, 9.97, 4.36], [3.24, 11.44, 1.83], [9.43, 2.43, 1.17], [5.98, 1.04, 7.8], [8.65, 7.86, 3.3], [0.73, 0.42, 11.14], [4.88, 5.87, 9.55], [4.25, 11.31, 10.14], [0.39, 0.65, 2.25], [1.86, 3.93, 2.17], [5.35, 0.02, 3.85], [2.11, 10.01, 4.86], [0.86, 9.35, 2.23], [5.29, 2.37, 5.36], [8.28, 10.78, 0.89], [5.84, 9.69, 2.07]]}}, "density": {"method": "The volume that VASP's r²SCAN+rVV10 gave after the learned potential's quench.", "known_error": "It was 4% from the measured density (root mean square) in 45 oxide glasses and dense films.", "g_per_cm3": 8.02}, "thermal_conductivity": {"method": "Calculated by the harmonic theory of Allen and Feldman, in r²SCAN+rVV10 without spin, by our plane-wave PAW DFT code. That relaxed the cell's atoms again at its volume, to 0.003 eV/Å, and found its force constants by perturbation theory, at 500 eV and Γ. They were interpolated to 4×4×4 wavevectors, with the long-ranged forces of the Born charges. A mode's diffusivity sums its couplings to the others by the heat flux, and we gave that sum's delta function a Gaussian's standard deviation of 0.94 meV, which is four spacings of the lower half of the modes. The modes have Bose–Einstein statistics, and the structure is frozen at every temperature. Anharmonicity, the long free paths of sound waves, any electrons' heat and a film's interfaces are left out.", "known_error": "It usually reads low, and it failed its check on films. For about 55 bulk oxide glasses at room temperature, it gave a median 0.8 of the measured value, and 0.65 to 1.1 for eight in ten. About a quarter of those were measured as diffusivities, which we multiplied by our own heat capacities. For 19 oxide and nitride films the median was 0.8 too, but that range was 0.5 to 1.6, and it predicted the changes between one laboratory's films no better than assuming none. In–Zn and In–Ga–Zn oxides read 0.45 to 0.75, and no oxide of Hf or Zr could be checked. Other temperatures are nearly unchecked, and the cold values can be much lower still, as Si₃N₄'s was at 100 K.", "at_300_k_w_per_m_k": 0.742, "along_x_y_and_z_at_300_k_w_per_m_k": [0.767, 0.679, 0.78], "by_temperature_w_per_m_k": {"100 K": 0.407, "150 K": 0.538, "200 K": 0.632, "250 K": 0.697, "300 K": 0.742, "400 K": 0.796, "500 K": 0.826, "600 K": 0.843}}, "dielectric_response": {"method": "Perturbation theory in r²SCAN+rVV10 by our DFT code, on a shifted 2×2×2 mesh, with the ions' part from the harmonic modes at Γ. One soft mode can dominate that part in a cell.", "known_error": "These weren't themselves checked against measurements. In 356 oxide cells both constants were a median 2% above those of a method in VASP, whose static constant erred by about 25% against measured oxides. That one was 1.6 to 1.8 times too high for five of nine films with much La or Zr, and only 0.4 to 0.6 of the four highest measured constants, those of Nb₂O₅, SrTa₂O₆, LaLuO₃ and a bismuth borate.", "electronic_dielectric_constant": 5.23, "static_dielectric_constant": 26.9, "mean_born_charges_e": {"Hf": 4.56, "La": 4.21, "N": -3.25, "O": -2.71}}, "run_times": ["r²SCAN+rVV10 relaxation, perturbation theory with a field and Allen–Feldman sums in our DFT code (101 atoms): 1,175 s on 16 vCPUs (AMD EPYC)."]}